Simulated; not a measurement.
{"material": "amorphous SiO₂/largely crystalline HfO₂ with an oxide layer of 75% Al and 25% B", "family": "dipole layers between amorphous silica and largely crystalline hafnia", "design": {"dopant": "Al", "codopant": "B", "share": 25}, "added_cations_1e14_per_cm2": {"Al": 5.44, "B": 1.81}, "method": "Learned potentials made this structure. NEP89 quenched the two films, and PET-MAD relaxed them, and then, with every mass set to 25 u, melted the middle of the stack at 5000 K, held it at 3200 K for 4.5 ps, cooled it to 1400 K in 9 ps and then to 100 K, and relaxed it. r²SCAN at 500 eV (PAW, Γ point, dipole correction) then relaxed it for up to 12 steps, towards 0.12 eV/Å. Atoms tagged 0 stayed where the potentials put them, and those tagged 2 moved as one body. The undoped stacks' and crystalline oxides' values were calculated beforehand in the DFT code, with the same PAW files. A threshold shift is the vacuum step of a blank, which is the same stack with a layer of HfO₂, less this stack's.", "check_against_measurements": "This method missed its check: for six elements, differences between mean shifts were 0.32 V off, where 0.25 was allowed and predicting no change gives 0.44. That supports a large change's direction, and not its size. The other quantities are unchecked. Measured with Al alone, in other stacks: +40 mV for each 10¹⁴/cm² (Suarez-Segovia et al., IEEE Electron Device Letters), and +0.12 V for 0.56 nm of its oxide (Zheng et al., IEEE Transactions on Electron Devices, 2022). No measured shift was compared for B.", "limits": "There is no silicon channel, gate metal or fixed charge, and the layer was put at the interface by hand. The potentials have no explicit long-range electrostatics. PET-MAD's energies favour large dipoles more than r²SCAN's do, so it probably exaggerates differences between layers. The slab's free faces can set its gap. The melt's height is fixed by an assumed volume for each oxide, which the added thickness mostly repeats.", "note": "This is one small glass. Its step scatters from glass to glass by 0.6 to 1.2 V, depending on the layer, so only the mean of many is a prediction. A state's shares are as the DFT code divides it among the atoms, and another division would give other shares.", "zero_of_the_shifts": "The blank only adds HfO₂ to HfO₂, which should shift nothing, yet its vacuum step lies 0.26 ± 0.05 V from that of the stack with no layer, for an unknown cause. So the zero of these shifts is unsure by about that much, and those from the blank were mostly more negative than the measured ones.", "threshold_shift_of_all_cells_V": {"mean": 0.13, "standard_error": 0.077, "cells": 128, "mean_from_the_stack_with_no_layer": 0.394}, "r2SCAN": {"vacuum_step_hafnia_less_silica_eV": -0.151, "slab_gap_eV": 3.705, "highest_filled_state_shares": {"O": 0.97, "Si": 0.0, "Hf": 0.03, "B": 0.0, "Al": 0.0}, "lowest_empty_state_shares": {"O": 0.56, "Si": 0.03, "Hf": 0.34, "B": 0.01, "Al": 0.06}, "threshold_shift_V": -0.903, "largest_force_left_eV_per_angstrom": 0.097, "dopants": {"Al": {"effective_coordination_number": 3.97, "oxygen_bond_angstrom": 1.771, "share_of_its_oxygens_on_Si": 0.36, "share_of_its_oxygens_on_Hf": 0.59}, "B": {"effective_coordination_number": 2.96, "oxygen_bond_angstrom": 1.365, "share_of_its_oxygens_on_Si": 0.17, "share_of_its_oxygens_on_Hf": 0.33}}, "Si_O_Si_bridges": 42, "oxygens_on_one_Si": 12, "O_O_bonds": 0}, "structure_from_the_learned_potentials": {"cell_angstrom": [10.5, 10.5, 29.0], "elements": "O Si O O O Si Si Si Si O O Si O O Si O O Si O O O Si O O O O O Si Si Si O O O O O Si O Si O Si O O O Si Si O O O Si Si O O Si O Si O O O O O O Si O O Si O O O O O O Si Hf O O Hf O Hf O Hf O O Hf O Hf O O O O O Hf Hf Hf O O Hf O O O Hf O Hf O Hf O O O O Hf Hf Hf Hf O Hf O O O Hf O O O O O Hf O Hf O O O O Hf O O O O Hf O O O O O Hf O O O O B Al O Al Al Al O O B O O O Al O Al O O O", "tags": "00010110100001111010110111100011010001011100000110011110100001100101011122221121112222111111222122112222111122111222211221212211111221112122221111111111111111111111", "positions_angstrom": [[9.705, 2.914, 5.475], [5.353, 4.503, 6.886], [2.316, 9.972, 5.999], [6.149, 3.806, 10.83], [0.91, 6.389, 7.815], [0.167, 7.346, 11.218], [6.601, 0.632, 12.812], [0.956, 6.766, 6.216], [4.178, 6.69, 12.844], [6.154, 0.969, 8.081], [7.594, 1.298, 5.913], [10.492, 2.656, 8.625], [0.578, 3.699, 7.53], [7.562, 8.968, 10.059], [5.011, 2.702, 11.197], [1.419, 7.126, 10.255], [5.045, 9.926, 10.226], [9.18, 1.547, 6.251], [5.809, 9.71, 12.71], [6.654, 5.392, 6.506], [0.897, 1.229, 12.002], [4.688, 9.275, 11.635], [1.204, 1.643, 9.003], [10.182, 4.571, 14.65], [7.676, 0.711, 11.561], [5.554, 1.83, 12.444], [10.253, 6.461, 12.528], [7.882, 5.614, 7.512], [3.874, 9.891, 6.536], [2.011, 6.292, 9.001], [0.689, 8.691, 12.066], [6.678, 6.326, 10.238], [5.508, 2.968, 6.368], [2.931, 5.81, 12.308], [10.183, 0.298, 5.902], [0.75, 9.684, 6.465], [4.953, 0.424, 5.833], [7.835, 7.404, 9.743], [9.308, 1.839, 7.85], [2.541, 4.535, 11.381], [2.058, 10.032, 10.183], [3.69, 3.457, 11.674], [0.666, 5.363, 5.393], [6.073, 1.426, 6.515], [3.725, 6.947, 6.698], [9.153, 5.271, 6.667], [5.13, 4.514, 8.507], [2.376, 4.89, 9.785], [0.171, 2.645, 11.685], [10.303, 4.247, 6.208], [4.221, 5.457, 6.241], [10.018, 2.989, 10.188], [0.823, 0.101, 9.381], [8.626, 2.69, 15.515], [6.346, 4.821, 9.611], [3.804, 10.355, 8.1], [9.576, 2.81, 12.915], [2.442, 7.147, 5.762], [4.506, 8.368, 6.461], [0.769, 9.697, 8.098], [0.193, 8.203, 5.999], [8.51, 9.936, 10.994], [9.854, 10.384, 10.172], [7.91, 7.113, 8.162], [4.909, 0.551, 9.05], [4.587, 7.668, 11.598], [7.689, 4.542, 8.733], [4.56, 1.884, 9.882], [3.37, 6.848, 8.295], [7.105, 0.688, 14.335], [9.344, 7.182, 10.308], [9.961, 2.982, 14.524], [0.884, 6.62, 23.169], [0.876, 2.617, 21.6], [0.884, 5.143, 21.785], [4.382, 1.366, 23.181], [2.305, 0.446, 17.361], [5.648, 2.865, 18.274], [2.634, 5.469, 23.601], [4.26, 0.579, 16.79], [6.121, 4.137, 19.92], [3.407, 0.092, 15.082], [6.131, 4.029, 22.075], [6.134, 0.217, 23.607], [0.88, 1.362, 23.18], [7.88, 10.396, 21.786], [5.813, 4.601, 15.346], [0.806, 1.906, 18.967], [1.382, 9.13, 14.527], [7.578, 4.803, 13.941], [1.74, 6.559, 17.222], [4.247, 5.636, 19.597], [7.882, 6.618, 23.171], [4.378, 7.866, 21.593], [0.882, 10.398, 21.779], [0.846, 3.754, 19.424], [2.631, 2.659, 23.555], [7.877, 2.619, 21.595], [10.026, 0.179, 17.24], [1.004, 0.247, 15.811], [6.134, 7.909, 23.548], [7.881, 1.367, 23.179], [4.383, 10.394, 21.792], [2.632, 4.027, 22.079], [0.652, 2.014, 15.022], [9.573, 10.158, 14.869], [4.586, 4.571, 17.93], [4.351, 2.633, 16.495], [6.132, 9.28, 22.076], [9.631, 9.283, 22.065], [8.07, 0.6, 16.072], [9.972, 8.588, 13.794], [8.316, 5.726, 16.487], [4.382, 6.613, 23.176], [2.626, 7.912, 23.546], [9.624, 2.663, 23.557], [7.878, 7.868, 21.586], [9.587, 8.628, 18.005], [4.526, 1.308, 18.89], [9.633, 5.474, 23.599], [4.381, 5.142, 21.786], [5.918, 9.542, 19.917], [9.632, 7.914, 23.536], [6.39, 8.43, 18.369], [4.378, 2.615, 21.596], [2.63, 9.28, 22.071], [4.948, 9.26, 17.34], [2.723, 4.235, 19.99], [0.828, 5.018, 17.928], [9.912, 9.534, 19.744], [7.789, 5.28, 19.154], [9.633, 0.219, 23.597], [6.132, 5.467, 23.599], [9.441, 4.343, 19.883], [2.797, 9.818, 19.96], [1.124, 10.467, 19.07], [2.627, 0.217, 23.6], [5.981, 6.594, 19.055], [7.881, 5.146, 21.784], [0.884, 7.868, 21.582], [6.129, 2.66, 23.55], [9.63, 4.031, 22.08], [3.028, 6.791, 18.681], [6.494, 1.301, 17.109], [3.284, 9.786, 12.45], [1.11, 8.612, 17.841], [9.114, 6.608, 15.879], [1.676, 10.188, 11.807], [3.816, 7.608, 14.105], [4.16, 4.39, 16.226], [7.624, 4.195, 15.926], [3.128, 9.173, 14.15], [5.443, 5.713, 13.212], [7.347, 3.866, 17.685], [6.228, 5.083, 14.094], [8.751, 9.072, 12.351], [8.844, 7.009, 14.555], [8.363, 7.216, 18.753], [4.407, 10.468, 19.951], [1.175, 3.9, 11.933], [9.208, 5.516, 13.576], [7.807, 9.269, 17.101], [2.904, 5.544, 15.974], [10.185, 7.238, 16.428]]}, "structure_after_r2SCAN": {"cell_angstrom": [10.5, 10.5, 29.0], "elements": "O Si O O O Si Si Si Si O O Si O O Si O O Si O O O Si O O O O O Si Si Si O O O O O Si O Si O Si O O O Si Si O O O Si Si O O Si O Si O O O O O O Si O O Si O O O O O O Si Hf O O Hf O Hf O Hf O O Hf O Hf O O O O O Hf Hf Hf O O Hf O O O Hf O Hf O Hf O O O O Hf Hf Hf Hf O Hf O O O Hf O O O O O Hf O Hf O O O O Hf O O O O Hf O O O O O Hf O O O O B Al O Al Al Al O O B O O O Al O Al O O O", "tags": "00010110100001111010110111100011010001011100000110011110100001100101011122221121112222111111222122112222111122111222211221212211111221112122221111111111111111111111", "positions_angstrom": [[9.705, 2.914, 5.475], [5.353, 4.503, 6.886], [2.316, 9.972, 5.999], [6.13, 3.828, 10.828], [0.91, 6.389, 7.815], [0.196, 7.437, 11.22], [6.65, 0.725, 12.796], [0.956, 6.766, 6.216], [4.182, 6.818, 12.85], [6.154, 0.969, 8.081], [7.594, 1.298, 5.913], [10.492, 2.656, 8.625], [0.578, 3.699, 7.53], [7.582, 8.99, 10.064], [4.987, 2.726, 11.179], [1.426, 7.165, 10.236], [5.098, 9.968, 10.237], [9.18, 1.547, 6.251], [5.879, 9.78, 12.734], [6.654, 5.392, 6.506], [0.908, 1.317, 11.982], [4.732, 9.374, 11.668], [1.204, 1.643, 9.003], [10.274, 4.715, 14.631], [7.683, 0.784, 11.507], [5.537, 1.858, 12.42], [10.292, 6.58, 12.537], [7.882, 5.614, 7.512], [3.874, 9.891, 6.536], [2.011, 6.292, 9.001], [0.733, 8.79, 12.044], [6.696, 6.341, 10.234], [5.508, 2.968, 6.368], [2.977, 5.875, 12.315], [10.183, 0.298, 5.902], [0.75, 9.684, 6.465], [4.953, 0.424, 5.833], [7.853, 7.427, 9.746], [9.308, 1.839, 7.85], [2.554, 4.595, 11.406], [2.078, 10.075, 10.196], [3.675, 3.486, 11.676], [0.666, 5.363, 5.393], [6.073, 1.426, 6.515], [3.725, 6.947, 6.698], [9.153, 5.271, 6.667], [5.13, 4.514, 8.507], [2.385, 4.916, 9.801], [0.17, 2.731, 11.696], [10.303, 4.247, 6.208], [4.221, 5.457, 6.241], [10.034, 3.037, 10.178], [0.834, 0.105, 9.384], [8.638, 2.963, 15.531], [6.347, 4.836, 9.612], [3.804, 10.355, 8.1], [9.578, 2.906, 12.923], [2.442, 7.147, 5.762], [4.506, 8.368, 6.461], [0.769, 9.697, 8.098], [0.193, 8.203, 5.999], [8.518, 9.992, 10.98], [9.858, 10.417, 10.148], [7.91, 7.113, 8.162], [4.909, 0.551, 9.05], [4.585, 7.774, 11.59], [7.689, 4.542, 8.733], [4.54, 1.897, 9.865], [3.37, 6.848, 8.295], [7.198, 0.876, 14.291], [9.362, 7.23, 10.318], [9.984, 3.139, 14.521], [0.893, 7.187, 23.221], [0.884, 3.185, 21.653], [0.892, 5.71, 21.837], [4.391, 1.933, 23.233], [2.311, 1.004, 17.37], [5.66, 3.293, 18.307], [2.642, 6.036, 23.653], [4.271, 0.993, 16.825], [6.121, 4.619, 19.953], [3.511, 0.239, 15.17], [6.14, 4.596, 22.127], [6.143, 0.785, 23.66], [0.889, 1.93, 23.233], [7.889, 10.964, 21.839], [5.892, 4.958, 15.426], [0.796, 2.406, 19.04], [1.437, 9.383, 14.468], [7.635, 5.074, 13.98], [1.811, 6.989, 17.228], [4.261, 6.092, 19.628], [7.891, 7.186, 23.224], [4.387, 8.434, 21.646], [0.891, 10.965, 21.832], [0.855, 4.249, 19.501], [2.639, 3.227, 23.607], [7.886, 3.186, 21.647], [9.958, 0.652, 17.259], [1.018, 0.392, 15.916], [6.143, 8.476, 23.601], [7.89, 1.935, 23.231], [4.392, 10.961, 21.844], [2.641, 4.595, 22.131], [0.619, 2.12, 15.013], [9.57, 10.227, 15.001], [4.621, 5.018, 17.963], [4.368, 3.058, 16.531], [6.14, 9.848, 22.129], [9.64, 9.851, 22.117], [8.078, 0.921, 16.098], [10.036, 8.78, 13.811], [8.437, 5.973, 16.588], [4.391, 7.181, 23.228], [2.634, 8.479, 23.598], [9.633, 3.231, 23.609], [7.886, 8.436, 21.638], [9.597, 9.077, 18.013], [4.545, 1.759, 18.928], [9.642, 6.041, 23.651], [4.39, 5.71, 21.838], [5.948, 10.067, 19.996], [9.641, 8.482, 23.588], [6.405, 8.898, 18.493], [4.387, 3.182, 21.648], [2.639, 9.847, 22.123], [4.941, 9.701, 17.494], [2.73, 4.751, 20.043], [0.928, 5.463, 17.964], [9.981, 9.973, 19.732], [7.8, 5.723, 19.179], [9.642, 0.787, 23.649], [6.141, 6.035, 23.652], [9.462, 4.876, 19.93], [2.791, 10.336, 19.993], [1.139, 10.995, 19.079], [2.636, 0.784, 23.652], [5.999, 7.053, 19.118], [7.89, 5.714, 21.836], [0.893, 8.436, 21.635], [6.138, 3.227, 23.602], [9.639, 4.598, 22.132], [3.058, 7.277, 18.696], [6.477, 1.679, 17.063], [3.354, 9.96, 12.46], [1.132, 9.236, 17.605], [9.228, 6.862, 15.99], [1.722, 10.29, 11.826], [3.819, 7.79, 14.071], [4.197, 4.802, 16.273], [7.686, 4.469, 16.015], [3.195, 9.383, 14.174], [5.47, 5.886, 13.232], [7.4, 4.191, 17.767], [6.289, 5.347, 14.146], [8.788, 9.192, 12.368], [9.014, 7.191, 14.641], [8.394, 7.648, 18.78], [4.415, 10.942, 20.004], [1.17, 3.992, 11.943], [9.28, 5.71, 13.639], [7.79, 9.669, 17.188], [2.956, 5.964, 15.999], [10.241, 7.554, 16.563]]}, "run_times": ["melt and quench of 2 cells with the learned potential PET-MAD, 64 runs (164 atoms): 2,180 to 7,327 s each on 4 vCPUs (AMD EPYC, Intel Xeon).", "r²SCAN relaxation, 128 runs (164 atoms): 112 to 1,046 s each on 16 vCPUs (AMD EPYC, Intel Xeon).", "HSE06 single point, 4 runs (164 atoms): 366 to 703 s each on 16 vCPUs (AMD EPYC)."]}